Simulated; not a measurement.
{"fragment": "SiH3N(CH3)2", "formula": "SiC2H9N", "covered_by": "iPr-amd*, 2 in the cell, or 1.3 a nm²", "abbreviations": {"iPr-amd": "N,N'-diisopropylacetamidinate, C8H17N2"}, "face": "CoSi₂(111)", "about": "Part of a network of reactions for the thermal atomic layer deposition of CoSi2 on itself. The slab was cut from the crystal at rev-vdW-DF2's lattice (a = 5.349 Å), and is 10.7 Å thick, with its lowest 50% of atoms held and Si outermost. In rev-vdW-DF2 it had the lowest surface energy of 18 endings of 9 low-index faces that aren't polar, each in its smallest cell, at chemical potentials midway between those of the film's equilibria with its two neighbouring solids. In rev-vdW-DF2's tests of this slab with Cl, CO and an adatom, a finer k-mesh than the energies' moved an energy of adsorption by up to 0.02 eV (1.6%), a wider cell (where the site was the same) by 0.01 eV (1.2%), and more held layers by 0.09 eV (7.5%), where the percentages are of those energies' mean size.", "method": "Plane-wave PAW DFT in our DFT code. rev-vdW-DF2 made the structures and vibrations, from starts that learned potentials proposed, and r²SCAN+rVV10, optB88-vdW and RPBE are single points on those structures. optB88-vdW is close kin to rev-vdW-DF2, so their agreement shows little. RPBE has no dispersion, so it binds large fragments too weakly, to the slab and to each other. A star marks what is adsorbed. Energies are electronic, with no zero-point energy unless they say so. PET-MAD ran with D3 dispersion. The slab is Co48Si96, with its lowest 72 atoms held, in a cell of 1.49 nm² by 30 Å, with a dipole correction. Its k-mesh is 2×2 shifted for structures and 3×3 shifted for energies, which are extrapolated from a Gaussian smearing of 0.2 eV. Each energy had a search for lower electronic states. rev-vdW-DF2's also tested for a magnet, and the other methods have spin only where it found one. In a bond or a structure the slab's atoms are marked (s) and the layer's (l), and z is from the slab's highest atom under the layer alone. Atoms count as bonded within 1.22 times the sum of their covalent radii plus 0.1 Å, and hollows of different stacking aren't told apart. Wavenumbers are with the slab held still, so by the reduced mass the stretch of a bond to one of its atoms is too low, by up to about half where that atom is much the lighter. The layer is held still too, so the stretch of a heavy atom's bond to one of its light atoms can be several times too low. The layer's copies are spectators, and whatever the equation names is added to them. Every structure has that same count, which stay whole on the slab but are arranged anew, and its energy is taken against the layer alone, as its own search arranged it, which needn't be the lowest way. What is added can squeeze the spectators into the rest of a small cell, which can cost more than on a wide face at this coverage. Only a metal atom that is added, bare or in a complex, may bond to spectators, and not if one of its ligands is their like. Any other bond to one counts as another species, and so as another step. Whether such a layer would form, or last at a process's temperature, isn't tested here.", "the_layer_alone_in_rev-vdW-DF2": {"copies_by_their_bonds": {"N to 1 Co; N to 1 Si": 2}}, "known_errors": ["Against 9 binding energies of H, O and small molecules on Ru, Rh and Ir, derived from measurements, the mean absolute error was 0.33 eV (29% of the mean size) in rev-vdW-DF2, 0.49 (43%) in r²SCAN+rVV10, 0.33 (29%) in optB88-vdW and 0.29 (25%) in RPBE. In rev-vdW-DF2, all of them were too strong. RPBE's error is mostly that of NH₃ and two alkanes, which it binds too weakly or not at all. In rev-vdW-DF2, 7 differences between them of over 0.2 eV (0.61 on average) were 25% off, and 100% had the right sign. So rev-vdW-DF2 missed our pass mark (0.2 eV and 25%, with differences under 50% off and 85% right in sign). Trends between faces are barely tested. No measured case had a halogen, a precursor or a large ligand, or was on Mo or a compound.", "That check is of clean faces. Among spectators only two values were checked, water's binding among O on Ru and CO's barrier to burning among O on Rh (with 0.44 of a layer, against the measured 0.5), and the mean absolute error was 0.18 eV (20% of the mean size) in rev-vdW-DF2, 0.33 (37%) in r²SCAN+rVV10, 0.18 (21%) in optB88-vdW and 0.27 (30%) in RPBE. These are too few for a pass.", "A lower arrangement may exist. A fragment that is no step's reactant has seldom had such a start.", "Of 161 random states and tops on covered faces, a search twice as long from another seed found one lower by over 0.1 eV for 29 (18%), by 1.12 eV at most, and only a higher one for 25. It found one for 1 of the 2 that had none.", "In 14 random cases with no spin in the narrower cells, VASP's r²SCAN+rVV10 gave the saddles' heights over their two ends within 0.008 eV of this program's on average (1.0% of their mean size), and 0.04 eV at worst."], "search": "The learned potential PET-MAD relaxed 56 starts, and then 32 changes to the lowest. The starts brought the free molecule down onto the layer or into a hole in it, or took its poses from the clean face, so a lower form may lie behind a barrier. Some were set aside, as it broke up (7 starts). Another learned potential relaxed the lowest again. DFT relaxed 4 of the proposed structures.", "reaction": "SiH3N(CH3)2(g) → SiH3N(CH3)2*", "its_energy_eV": {"covered": {"rev-vdW-DF2": -0.3, "r²SCAN+rVV10": -0.45, "optB88-vdW": -0.36, "RPBE": 1.79, "range": "2.24 eV, 309% of their mean size (0.15 eV without RPBE)", "signs": "differ, but only by RPBE's"}, "clean": {"rev-vdW-DF2": -1.0, "r²SCAN+rVV10": -1.15, "optB88-vdW": -1.03, "RPBE": 0.07}}, "rise_from_the_clean_face_eV": {"rev-vdW-DF2": 0.7, "r²SCAN+rVV10": 0.69, "optB88-vdW": 0.68, "RPBE": 1.72, "range": "1.04 eV, 110% of their mean size (0.02 eV without RPBE)", "signs": "agree"}, "in_rev-vdW-DF2": {"bonded": "N to 1 Si", "bonded_on_the_clean_face": "N to 1 Si", "bonds_to_the_slab_Å": {"N5–Si(s)": [2.13]}, "own_bonds_Å": {"C1–N5": 1.49, "N5–C6": 1.48, "N5–Si10": 1.81, "Si10–H11": 1.48, "Si10–H12": 1.48, "Si10–H13": 1.5}, "bader_charge_e": -0.11, "bader_charges_e": {"C1": 0.27, "N5": -1.47, "C6": 0.27, "Si10": 2.69}, "work_function_eV": {"the_layer_alone": 3.42, "with_it": 2.9}, "wavenumbers_cm-1": "71 86 96 112 176 221 254 277 285 292 340 390 608 642 664 831 872 900 925 1013 1080 1106 1150 1211 1375 1399 1410 1417 1433 1440 2081 2175 2215 2893 2905 2968 2973 3018 3029", "to_the_nearest_spectators_Å": ["Si10–H(l) 2.91", "Si10–H(l) 3.08"], "structure_Å": "C1 0.00 0.00 2.66; H2 0.12 -0.02 3.75; H3 -0.76 0.74 2.37; H4 0.95 0.29 2.18; N5 -0.40 -1.34 2.15; C6 0.59 -2.35 2.58; H7 0.58 -2.46 3.69; H8 0.35 -3.32 2.11; H9 1.58 -2.03 2.24; Si10 -2.05 -1.81 2.75; H11 -2.12 -3.29 2.82; H12 -3.09 -1.14 1.94; H13 -2.08 -1.29 4.16; Si(s) -0.42 -1.27 0.02; H(l) -4.72 -2.94 2.96; H(l) -3.37 0.87 3.51"}, "notes": ["Some of the clean face's values are from a cell of another width."], "doubts": ["Some of these results are doubtful; see the notes after them."], "notes_on_the_results": {"doubts": ["On PET-MAD 7 of 56 starts of SiH3N(CH3)2* broke up, so it may split where it reaches the slab, as most of those starts put it in a ready hole in the layer. Its state is only the lowest that stayed whole."]}, "run_times": ["a search for a fragment's layers with the learned potential PET-MAD (279 atoms): 5,493 s on 16 vCPUs (AMD EPYC).", "anneals by molecular dynamics, and relaxations with a learned potential, and not DFT (198 atoms): 154 s on one shared H100.", "relaxations with a learned potential, and not DFT, 2 runs (198 to 211 atoms): 2 s each on one shared H100.", "rev-vdW-DF2 relaxation of a slab in our DFT code, 8 runs (198 to 211 atoms): 214 to 650 s each on 16 vCPUs (AMD EPYC).", "rev-vdW-DF2 single point on a slab in our DFT code, with a search for lower electronic states, 3 runs (198 atoms): 85 to 1,160 s each on 16 vCPUs (AMD EPYC).", "a search for a fragment's poses with the learned potential PET-MAD (157 atoms): 1,300 s on 16 vCPUs (Intel Xeon).", "a search for a fragment's poses among spectators with the learned potential PET-MAD (211 atoms): 1,347 s on 16 vCPUs (AMD EPYC).", "r²SCAN+rVV10 single point on a slab in our DFT code, with a search for lower electronic states (198 atoms): 479 s on 16 vCPUs (Intel Xeon).", "optB88-vdW single point on a slab in our DFT code, with a search for lower electronic states (198 atoms): 148 s on 16 vCPUs (AMD EPYC).", "RPBE single point on a slab in our DFT code, with a search for lower electronic states (198 atoms): 284 s on 16 vCPUs (Intel Xeon).", "rev-vdW-DF2 single point on a slab in our DFT code, with a search for lower electronic states, 2 runs (211 atoms): 457 to 873 s each on 32 vCPUs (Intel Xeon).", "rev-vdW-DF2 force constants of an adsorbate by finite differences in our DFT code, 3 runs (211 atoms): 790 to 1,158 s each on 16 vCPUs (AMD EPYC, Intel Xeon).", "r²SCAN+rVV10 single point on a slab in our DFT code, with a search for lower electronic states (211 atoms): 192 s on 32 vCPUs (AMD EPYC).", "optB88-vdW single point on a slab in our DFT code, with a search for lower electronic states (211 atoms): 108 s on 32 vCPUs (AMD EPYC).", "RPBE single point on a slab in our DFT code, with a search for lower electronic states (211 atoms): 114 s on 32 vCPUs (Intel Xeon)."]}